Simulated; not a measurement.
{"formula": "NaAg2(HF2)F2", "space_group": "Fmm2", "property": "band gap", "method": {"name": "HSE06, without phonons or spin–orbit coupling, but for the values that name the coupling", "program": "dft", "known_error": "In our tests on 80 compounds of Cu or Ag, HSE06 missed the measured gap by 0.35 eV on average, and was usually too narrow."}, "notes": ["Coordinates of k are in the reciprocal axes of the conventional cell."], "values": {"band_gap_eV": 2.59, "gap_type": "indirect", "valence_top_at": "zone-boundary point k = (0, 0, 1)", "conduction_bottom_at": "Γ", "least_direct_gap_eV": 3.51, "least_direct_gap_at": "Γ", "band_gap_with_spin_orbit_eV": 2.53}, "structure": {"cell": {"a": 5.882, "b": 10.647, "c": 7.286}, "sites": [["Na", "4a", 0, 0, 0], ["Ag", "8b", 0.25, 0.25, 0.2349], ["H", "4a", 0, 0, 0.677], ["F", "8c", 0, 0.2063, 0.9838], ["F", "8d", 0.1928, 0, 0.6917]], "relaxed_in": "r²SCAN", "starting_structure": "a calculated one from the Alexandria database"}, "ground_state": {"method": "r²SCAN", "program": "dft", "energy_above_hull_meV_per_atom": 70, "band_gap_eV": 1.22, "magnetic_order": "none"}, "notes_on_the_results": {"notes": ["The gap with spin–orbit coupling is HSE06's, less the 0.06 eV that the coupling takes from the gap in r²SCAN on this structure."]}, "run_times": {"this_property": ["HSE06 single point with band energies (8 atoms, 147 k-points, bands at 3 k-points): 21 s on 16 vCPUs (Intel Xeon).", "r²SCAN+SOC single point with band energies (8 atoms, 96 k-points, with a search for the band edges over many further k-points): 8 s on 16 vCPUs (AMD EPYC).", "Together these used 7.7 vCPU-minutes.", "Of these, the runs added for a study of the band edges with spin–orbit coupling (methods run: r²SCAN+SOC) used 2.1 vCPU-minutes.", "A calculation may also rest on runs that weren't added for it."]}}